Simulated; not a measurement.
{"property": "binding of a point defect to a dislocation", "host": "GaP", "host_structure": "zinc-blende", "dislocation": "Lomer edge dislocation", "burgers_vector": "1/2⟨110⟩, 3.86 Å long", "line": "⟨110⟩", "glide_plane": "{001}", "core": "P core", "form": "5/7 ring (rings as seen along the line)", "defect": "Si in place of P", "series": ["Substitutes for P, and its vacancy, at the Lomer edge dislocation (P core) in GaP, by defect", "Si in place of P at the dislocations of GaP, by dislocation"], "definition": "The defect's energy in the perfect crystal less that at its best place found at the core, each over the same cell without it, so that a positive value means attraction. The defect is defined by the atoms added and removed, and may take any shape. The main value has the Fermi level at the middle of each method's own gap, and on each side the charge that HSE06 makes stable there, among those found. The cores' own bands keep their filling.", "cell": "A periodic cell of 560 atoms, 15.4 Å long along the line, has two straight dislocations of opposite sign. Each lies 19 Å from the nearest other, and the cell was strained to cancel its mean stress, except along the line. The two cores are chemically unlike, and can carry opposite charges, which shifts each one's electrostatic potential. One dislocation takes the defect.", "method": "Plane-wave PAW DFT in our DFT code, at 0 K, with no vibrations or spin–orbit coupling. Every run has a cutoff of 330 eV (the middle of its fade, and below the program's default for many elements) and Gaussian smearing of 0.01 eV. r²SCAN relaxed the structures, at its own lattice. The values in HSE06 and a dielectric-dependent r²SCAN hybrid (10.7% exact exchange, which is 1/ε∞ in r²SCAN) are single points on those. Each supercell's energy follows our DFT code's search for lower electronic states, magnetic ones included. The reference is a perfect supercell of 576 atoms with the same length along the line. Forces are under 0.02 eV/Å, at the k-point (¼, ¼, ¼). Charged cells have Kumagai and Oba's correction, with r²SCAN's static permittivity (a mean of 11.4), and the two cells are aligned by the potential at the atoms farthest from the cores. A charge counts only where our own test finds its carriers bound to the defect, and not spread through the cell or along a core. A carrier that only a hybrid's own relaxation would trap is missed.", "search": "At the core the learned potential PET-MAD made 57 relaxations, from unlike sites and from random leaps. At each charge of the main search another learned potential relaxed 37 starts. DFT relaxed 12 structures: the lowest of those and some sites picked for their strain or bonding, and at other charges its own lowest and some with a bond opened. The perfect crystal was searched likewise, with 3 in DFT.", "known_errors": "This kind of calculation missed its small check against measurements. In Si, r²SCAN binds neutral O 44% and neutral B 90% more strongly than measured, and neutral Au 53% more weakly, though measurements average over sites. A weaker check of sites, mostly against images of nitride alloys, passed with 9 of 10: in eight cases in GaN, AlN and diamond (four from one experiment) r²SCAN puts the solute on the observed side of the core, as its size alone would, and in GaN it picks the dislocation that gathers more Al, but not the one that gathers more Mg. Binding energies in other hosts, and the charge levels, are unchecked. In 15 repeats, a cell with 1.8 times the atoms changed r²SCAN's binding by 0.025 eV (3%) on average, and by up to 0.08 eV (20%) for a charged dopant in GaAs. In 5, a longer line changed it by 0.016 eV (1%) on average. In 29 random cases, two searches from different seeds, one twice as wide and neither with exchanges of atoms, gave main values within 0.05 eV in 25. For a vacancy and an interstitial in SiC they differed by 0.6 and 0.7 eV (19 and 66%). In 6 cases the energy at some charge differed by over 0.1 eV, so the other charges and the levels are less sure. On 67 bindings in 14 semiconductors, r²SCAN in VASP differed by 0.024 eV (2%) on average, and at most by 0.18 eV (43%), for Cu in InP. That leaves out five in which VASP ended in another spin state, and those in which it gave no value. In 58 tests of r²SCAN, PBEsol and RPBE on small cells, these settings gave forces within 0.5% of those at 600 eV with the default cores.", "doubts": ["A charged defect's binding here includes the electrostatic potential of a charged line, which depends on the distance to the other core, and in a real crystal on its screening.", "Some of these results are doubtful; see the notes after them."], "charge": {"at_the_core": -1, "in_the_perfect_crystal": -1}, "binding_energy_eV": {"r²SCAN": 0.98, "HSE06": 1.01, "dielectric-dependent r²SCAN hybrid": 1.02}, "agreement": "All find attraction. They span 0.04 eV, or 4% of their mean size.", "by_charge": {"+1": {"r²SCAN at the core": "leaves holes in a band", "r²SCAN in the perfect crystal": "leaves holes in a band"}, "0": {"r²SCAN at the core": "leaves holes in a band", "r²SCAN in the perfect crystal": "4 Ga at 2.35–2.38 Å, 1.0 μB"}, "−1": {"r²SCAN at the core": "1 P + 3 Ga at 2.29–2.36 Å, 0.0 μB", "r²SCAN in the perfect crystal": "4 Ga at 2.35 Å, 0.0 μB", "binding_eV": {"r²SCAN": 0.98, "HSE06": 1.01}}}, "charge_levels": {"about": "Transitions between the charges that count, in eV above the perfect crystal's valence edge, so with no shallow, hydrogen-like ones. HSE06 has only the charges that r²SCAN makes stable in or near its gap, at the core or in the crystal. The core's are given only within the window in which the clean core stays neutral, as judged by the clean array's bands and by opening a bond to trap two carriers.", "r²SCAN": {"crystal's_gap": 1.85, "in_the_perfect_crystal": {"0/−1": 0.08}, "window": [0.34, 1.14], "at_the_core": "none found", "binding_eV_with_the_Fermi_level_at_the_window's_ends": [0.98, 0.98]}, "HSE06": {"crystal's_gap": 2.23, "in_the_perfect_crystal": {"0/−1": 0.14}, "window": [0.37, 1.59], "at_the_core": "none found", "binding_eV_with_the_Fermi_level_at_the_window's_ends": [1.01, 1.01]}}, "by_place": {"about": "r²SCAN's binding at each unlike place that it relaxed, with the charge −1 there and in the perfect crystal. ", "columns": ["x from the core's middle (Å)", "y", "the clean site's volume (% over the crystal's)", "nearest atoms", "binding (eV)"], "rows": [[-1.1, 1.0, 0.9, "1 P + 3 Ga at 2.29–2.36 Å", 0.98], [0.0, -4.9, 8.7, "4 Ga at 2.39–2.43 Å", 0.81], [2.2, -2.2, 11.5, "4 Ga at 2.37–2.48 Å", 0.81], [-9.7, -7.9, -0.1, "4 Ga at 2.33–2.36 Å", 0.0, "between the dislocations"], [0.0, 3.9, -10.9, "4 Ga at 2.27–2.29 Å", -0.36]]}, "structures_in_r²SCAN": {"about": "Of the main states. Atoms are given in Å from the guest, with z along the line, and at the core y normal to {001}. The crystal's nearest neighbours are 2.36 Å apart. A Löwdin charge depends on its basis, and suits only a comparison of the two places.", "clean_core": {"period_ang": 3.86, "in_7.71_ang_of_line": {"rings_of_3_4_5_or_7_atoms": {"5": 4, "7": 4}, "atoms_without_their_four_usual_neighbours": {"P bonded to 3 Ga and 1 P": 4}}, "shortest_and_longest_bonds_ang": {"Ga–P": [2.26, 2.55], "P–P": [2.24, 2.24]}, "least_and_greatest_bond_angle_deg": [94, 128]}, "at_the_core": {"ang_from_the_core's_middle": 1.5, "side": "the extra half-plane's (compressed)", "clean_site's_Voronoi_volume_percent_over_the_crystal's": 0.9, "clean_site's_neighbours": {"Ga": 3, "P": 1}, "electron's_potential_energy_at_the_clean_site_over_the_far_atoms'_eV": -0.92, "nearest_atoms": "1 P + 3 Ga at 2.29–2.36 Å", "ang_off_its_site": 0.03, "host_atoms_that_moved_over_0.3_bonds": 0, "Lowdin_charge_e": 0.04, "moment_added_to_the_cell_muB": 0.0, "charge_correction_eV": 0.06, "atoms": ["Si 0.00 0.00 0.00", "P 2.29 0.02 0.00", "Ga -1.39 -1.87 0.00", "Ga -0.54 1.28 1.90", "Ga -0.54 1.29 -1.90", "P -3.57 -0.49 0.00", "Ga 2.77 1.31 1.91", "Ga 2.77 1.32 -1.91", "P 1.11 2.85 1.94", "P 1.11 2.85 -1.94", "P 0.00 0.05 -3.87", "P 0.00 0.05 3.87", "P -1.09 -3.23 1.94", "P -1.09 -3.23 -1.94", "P -2.47 2.52 1.94", "P -2.47 2.52 -1.95", "Ga 3.72 -1.81 0.00", "Ga 1.12 4.08 0.00"]}, "in_the_perfect_crystal": {"nearest_atoms": "4 Ga at 2.35 Å", "ang_off_its_site": 0.0, "host_atoms_that_moved_over_0.3_bonds": 0, "Lowdin_charge_e": -0.08, "moment_added_to_the_cell_muB": 0.0, "charge_correction_eV": 0.06, "atoms": ["Si 0.00 0.00 0.00", "Ga -1.11 0.78 -1.91", "Ga -1.11 0.78 1.91", "Ga 0.00 -2.35 0.00", "Ga 2.21 0.78 0.00", "P -0.01 0.01 3.87", "P -0.01 0.01 -3.87", "P -2.23 -3.17 0.00", "P -3.35 0.01 -1.94", "P 1.11 -3.17 1.93", "P -3.35 0.01 1.94", "P -1.12 3.16 -1.94", "P 1.11 -3.17 -1.93", "P -1.12 3.16 1.94", "P 2.25 3.16 0.00", "P 3.36 0.01 -1.93", "P 3.36 0.01 1.93"]}}, "notes_on_the_results": {"doubts": ["So whatever happens over about 5 Å from a core may owe more to the cell than to a lone dislocation."]}, "run_times": ["r²SCAN relaxation of the host alone in the dipole's cell, with a search for lower electronic states, in our DFT code (560 atoms): 37 s on one H200.", "a search of a defect's sites and shapes, with the learned potential PET-MAD, 2 runs (560 to 576 atoms): 202 to 226 s each on 16 vCPUs (AMD EPYC).", "r²SCAN relaxation of the defect in the dipole's cell, with a search for lower electronic states, in our DFT code, 12 runs (560 atoms): 40 to 82 s each on one H100.", "relaxations with a learned potential, and not DFT, 6 runs (560 to 576 atoms): 4 to 9 s each on one shared H100.", "HSE06 single point of the defect in the dipole's cell, with a search for lower electronic states, in our DFT code (560 atoms): 82 s on one H100.", "HSE06 single point of the host alone in the dipole's cell, with a search for lower electronic states, in our DFT code (560 atoms): 84 s on one H200.", "r²SCAN relaxation of carriers that the clean core traps, in the dipole's cell, with a search for lower electronic states, in our DFT code, 2 runs (560 atoms): 68 to 69 s each on one H200.", "dielectric-dependent r²SCAN hybrid single point of the defect in the dipole's cell, with a search for lower electronic states, in our DFT code (560 atoms): 115 s on one H100.", "dielectric-dependent r²SCAN hybrid single point of the host alone in the dipole's cell, with a search for lower electronic states, in our DFT code (560 atoms): 104 s on one H200.", "r²SCAN relaxation of the host alone in the perfect supercell, with a search for lower electronic states, in our DFT code (576 atoms): 35 s on one H200.", "r²SCAN relaxation of the defect in the perfect supercell, with a search for lower electronic states, in our DFT code, 3 runs (576 atoms): 41 to 90 s each on one H100.", "HSE06 single point of the defect in the perfect supercell, with a search for lower electronic states, in our DFT code, 2 runs (576 atoms): 91 to 128 s each on one H100.", "HSE06 single point of the host alone in the perfect supercell, with a search for lower electronic states, in our DFT code (576 atoms): 79 s on one H200.", "dielectric-dependent r²SCAN hybrid single point of the defect in the perfect supercell, with a search for lower electronic states, in our DFT code (576 atoms): 121 s on one H100.", "dielectric-dependent r²SCAN hybrid single point of the host alone in the perfect supercell, with a search for lower electronic states, in our DFT code (576 atoms): 112 s on one H200."]}